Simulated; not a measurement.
{"formula": "La2CoRu", "space_group": "P2_1/m", "property": "relaxed structure and formation energy", "method": {"name": "r²SCAN", "program": "dft", "known_error": "On magnetic metals in our tests, it missed measured formation enthalpies by 0.08 eV per atom and volumes by 2% on average. Its competing phases and elements may have used any of our builds. Put on one zero, their energies agreed within 0.13 meV per atom in nine of ten, but about one magnetic run in fifty ended in another state."}, "notes": ["A learned potential took the relaxation's first steps, and DFT finished it. No distortion of lower symmetry was looked for, except any that an order of spins or orbitals brings, so the crystal may be unstable against one.", "The hull is built from a list of measured and predicted phases of these elements, in the same method. Most of those were relaxed by a learned potential and then loosely by DFT, which in a few left the potential's cell as it was.", "In our tests the cohesive energies of 22 transition metals missed by 0.4 eV per atom on average, and a compound carries its elements' errors in proportion.", "The states at the Fermi level are averaged over about 0.1 eV.", "A label such as La1 counts that element's sites, in the structure's order.", "The formation energy is relative to double hcp La, ferromagnetic fcc Co (lower in r²SCAN than its usual form) and hcp Ru.", "Our list of phases has no other structure of this formula, so none was compared.", "r²SCAN puts the magnetic metals Cr, Fe and Co too low in energy beside many of their compounds, so one that has been made can seem unstable, most of all where that element is among its competing phases. In our tests, the formation energies of CoSb, Co₂P, Zr₂Co, HfCo₂, FeGe, FeSi and Cr₃Si lay about 0.1 to 0.2 eV per atom above measured ones, but those of Pt's alloys with Cr or Fe (CrPt₃, FePt, FePt₃ and Fe₃Pt) lay about as far below.", "r²SCAN can give a metal moments that are too large, or that the real one lacks, and can choose the wrong order."], "structure": {"cell": {"a": 6.213, "b": 4.085, "c": 8.548, "beta": 113.83}, "sites": [["La", "2e", 0.2044, 0.25, 0.4264], ["La", "2e", 0.7113, 0.25, 0.9331], ["Co", "2e", 0.6743, 0.25, 0.2765], ["Ru", "2e", 0.1608, 0.25, 0.7773]], "relaxed_in": "r²SCAN", "before_relaxation": {"source": "a calculated one from the Alexandria database", "space_group": "P2_1/m", "cell": {"a": 5.515, "b": 4.369, "c": 8.371, "beta": 105.1}, "sites": [["La", "2e", 0.2132, 0.25, 0.4147], ["La", "2e", 0.724, 0.25, 0.937], ["Co", "2e", 0.6576, 0.25, 0.286], ["Ru", "2e", 0.214, 0.25, 0.7644]]}}, "values": {"formation_energy_eV_per_atom": -0.075, "energy_above_hull_meV_per_atom": 165, "cohesive_energy_eV_per_atom": 4.8, "band_gap_eV": 0.0, "states_at_fermi_level_per_eV_per_atom": 0.67, "unenhanced_sommerfeld_coefficient_mJ_per_K2_per_mol_of_atoms": 1.59, "density_g_per_cm3": 7.33, "volume_Å3_per_atom": 24.81, "magnetic_order": "antiferromagnetic", "kind_of_order_is_decided_in_this_method": true, "net_moment_μB_per_formula_unit": 0.0, "dimensions_of_bonding": 3, "is_polar": false, "nearest_neighbours_Å": {"Co–Ru": 2.41, "La–Co": 3.01}, "neighbours": {"La1": "4 Co (1 at 3.01, 2 at 3.11 and 1 at 3.63 Å), 3 Ru (2 at 3.03 and 1 at 3.12 Å) and 6 La (2 at 3.85, 2 at 3.90 and 2 at 3.94 Å)", "La2": "3 Co (1 at 3.04 and 2 at 3.11 Å), 4 Ru (2 at 3.06, 1 at 3.13 and 1 at 3.55 Å) and 6 La (2 at 3.85, 2 at 3.88 and 2 at 3.90 Å)", "Co": "2 Ru at 2.41 Å (116° apart) and 7 La (6 at 3.01 to 3.11 and 1 at 3.63 Å)", "Ru": "2 Co at 2.41 Å (116° apart) and 7 La (6 at 3.03 to 3.13 and 1 at 3.55 Å)"}, "lowest_mixture_of_other_formulas": [{"formula": "La2Ru", "space_group": "Pnma", "share_of_atoms": 0.75, "formation_energy_eV_per_atom": -0.319, "structure_is_from": "OQMD"}, {"formula": "Co", "share_of_atoms": 0.25}], "energy_above_that_mixture_meV_per_atom": 165}, "run_times": {"relaxation_and_ground_state": ["The learned potential PET-OMat, first guess at the structure, which DFT may not use (8 atoms): 11 s on 4 vCPUs (AMD EPYC).", "r²SCAN single point, 9 runs (8 atoms): from 14 s (168 k-points, light settings) to 49 s (160 k-points, spin-polarised, light settings) on 4 vCPUs (Intel Xeon), summing to 5.6 min.", "r²SCAN single point, 18 runs (spin-polarised): from 8 s (8 atoms, 196 k-points, light settings) to 43 s (8 atoms, 480 k-points) on 16 vCPUs, summing to 6.2 min.", "r²SCAN relaxation, 3 runs (spin-polarised): from 27 s (8 atoms, 200 k-points, 5 steps) to 40 s (8 atoms, 210 k-points, 13 steps) on 16 vCPUs, summing to 98 s.", "r²SCAN single point with band energies (16 atoms, 240 k-points, bands at 190 k-points, spin-polarised): 1.9 min on 16 vCPUs (Intel Xeon).", "Together these used 3.0 vCPU-hours."]}}